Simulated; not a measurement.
{"formula": "NaLiMoBr6", "space_group": "P-31c", "property": "magnetic ordering temperature, exchange couplings and magnons", "method": {"name": "r²SCAN+U+rVV10 (U = 2.7 eV on Mo) fit to collinear orders' energies, with a classical Monte Carlo", "program": "The DFT code and UppASD 6.0.2", "known_error": "On oxides and fluorides with a U it was mostly too low, and came within a quarter of the measured ordering temperature for 7 of 9 in our first test but only 1 of 11 in a second, where it gave 0.1 to 2 times the measured one, and it was far too high for a ferromagnetic iodide."}, "notes": ["The couplings are from the energies of collinear orders, with the relaxed crystal held. 9 runs were made, in cells of up to 36 atoms. The k-meshes have 24 to 48 points.", "The Curie–Weiss temperature is much rougher than an ordering temperature, and can have the wrong sign where couplings compete.", "A coupling's neighbours are the number of such pairs that an atom of its first site has, on average.", "With the same couplings, quantum spins S would have mean-field and Curie–Weiss temperatures (S + 1)/S times as large as these classical ones.", "With a U the couplings and magnons may still be too strong. Classical spins order too low, which can hide that in the temperature.", "The remaining notes are on the crystal's structure and ground state.", "r²SCAN+U+rVV10 can choose the wrong magnetic order, or give one to a crystal that really has none."], "caution": "Some of these results are doubtful; see the notes after them.", "structure": {"cell": {"a": 6.742, "c": 12.439}, "sites": [["Na", "2b", 0, 0, 0], ["Li", "2c", "1/3", "2/3", 0.25], ["Mo", "2d", "2/3", "1/3", 0.25], ["Br", "12i", 0.015, 0.3639, 0.6318]], "relaxed_in": "r²SCAN+U+rVV10 (U = 2.7 eV on Mo)", "starting_structure": "a calculated one from the Alexandria database"}, "values": {"curie_temperature_K": 35, "mean_field_temperature_K": 45, "curie_weiss_temperature_K": 45, "model_keeps_the_order": true, "magnon_bandwidth_meV": 16, "spin_wave_stiffness_meV_Å2": 93, "exchange_stiffness_pJ_per_m": 0.3, "mean_spins_with_what_they_induce_μB": {"Mo": 2.0}, "chief_couplings": [{"pair": "Mo–Mo", "distance_Å": 6.74, "neighbours": 6, "J_meV": 0.68}, {"pair": "Mo–Mo", "distance_Å": 7.34, "neighbours": 6, "J_meV": 1.25}]}, "ground_state": {"method": "r²SCAN+U+rVV10", "program": "dft", "energy_above_hull_meV_per_atom": 56, "magnetic_order": "ferromagnetic"}, "notes_on_the_results": {"notes": ["They are fitted to E = −Σ J e·e over pairs of unit vectors, so a positive J favours parallel spins. There are 2 couplings, out to 7.3 Å, which take in those of longer bonds. The fit misses the energies by 0.08 meV per spin, where those energies span 7.7 meV per spin. So large a misfit could hide weak couplings that matter, so the results are rough.", "All of one atom's couplings add up to: Mo +11.6 meV.", "In the model this order is stable against every small turn, so no spiral, canting or other order lies lower.", "The magnons are from linear spin-wave theory without anisotropy. Their stiffness is the geometric mean of three principal values that run from 74 to 140 meV Å².", "The remaining notes are on the crystal's structure and ground state.", "The gap in r²SCAN+U+rVV10 may be too narrow, but a U on Mo or W can also open a gap in a crystal that is really a metal."]}, "run_times": {"this_property": ["r²SCAN+U+rVV10 single point, 9 runs (spin-polarised): from 14 s (18 atoms, 48 k-points) to 48 s (36 atoms, 24 k-points) on 16 vCPUs (Intel Xeon), summing to 4.6 min.", "UppASD, classical Heisenberg Monte Carlo temperature scan with the model's ground state and spin waves (2 spins and 12 couplings per cell, supercells of some thousands of spins): 24 s on 16 vCPUs (AMD EPYC).", "Together these used 79 vCPU-minutes."]}}